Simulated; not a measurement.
{"series": "on α-cristobalite SiO₂(101) with 4.9 single silanols per nm²: first InMe₃ binds at O–H and loses Me as CH₄; then H₂O replaces the grafted group's Me with OH, releasing CH₄ (twice); and in this step a precursor of Si binds at the grafted group's O–H and loses NMe₂ as HNMe₂", "what_changes": "the rest of the precursor", "about": "These values are gathered from the members' own records, and the series may have further members that aren't given here. A pair of members is compared in the methods that have both. The methods disagree on it if two put it in opposite orders, each by more than any stated margin, and it's otherwise too close to tell if one is within that margin. Signs are counted likewise. A percentage is null where the mean size is within the margin. Agreement between methods doesn't show that they're right.", "quantities": [{"quantity": "the adsorption energy, in eV", "methods_and_checks": [{"for": ["SiH(NMe₂)₃"], "about": "Plane-wave PAW DFT on slabs in VASP 6.6.1, with no zero-point terms. A learned potential proposed the structures, r²SCAN+rVV10 converged them, and any other method is a single point on those. This sort of step missed our check against measurements. Against 4 measured apparent activation energies, of silanes with silica's OH and of water with Al–CH₃, with zero-point terms added, r²SCAN+rVV10 was off by 0.27 eV on average (31% of their mean size), and too low in 2. On the same structures the error was 0.26 eV (30%) in HSE06-D3(BJ), 0.28 eV (33%) in rev-vdW-DF2, 0.48 eV (56%) in RPBE. Of 5 differences over 0.3 eV between those cases, r²SCAN+rVV10 had the right sign in 3, and was off by 0.45 eV (55%) on average. One reference was measured in supercritical CO₂, and one is our slope through two measured rates. No barrier of a metal precursor, or on a nitride, was checked. As a rough test of energies, one molecule's ligand exchanges in r²SCAN+rVV10 released this share of a whole cycle's measured heat, which includes the film's condensation: 72% for Al₂O₃. These checks, and any counts of repeated searches, are from calculations in our DFT code, another code. On our DFT code's structures for 81 cases, VASP's barriers and energies differed from that code's by a mean 0.016 eV in r²SCAN+rVV10 (1.4% of their mean size), by 0.009 eV or less in HSE06-D3(BJ) and RPBE (under 1%), and by 0.031 eV in rev-vdW-DF2 (3%). In the 38 quickest of 64 cases that were repeated whole, r²SCAN+rVV10's values differed by a median 0.013 eV (1%). But three of those searches ended with another path or site, and had values up to fourfold, or 1.5 eV, apart. RPBE has no dispersion term, so can put a state that dispersion binds, as it does a large adsorbed molecule, far too high. The methods' agreement is therefore also counted without it. A value “on a cluster” is a hybrid's on the slab, corrected to the named method on a cluster that is cut from it, and so isn't independent of that hybrid's."}, {"for": ["SiMe₃(NMe₂)"], "about": "Plane-wave PAW DFT on slabs in VASP 6.6.1, with no zero-point terms. A learned potential proposed the structures, r²SCAN+rVV10 converged them, and any other method is a single point on those. This sort of step missed our check against measurements. Against 4 measured apparent activation energies, of silanes with silica's OH and of water with Al–CH₃, with zero-point terms added, r²SCAN+rVV10 was off by 0.27 eV on average (31% of their mean size), and too low in 2. On the same structures the error was 0.26 eV (30%) in HSE06-D3(BJ), 0.28 eV (33%) in rev-vdW-DF2, 0.48 eV (56%) in RPBE. Of 5 differences over 0.3 eV between those cases, r²SCAN+rVV10 had the right sign in 3, and was off by 0.45 eV (55%) on average. One reference was measured in supercritical CO₂, and one is our slope through two measured rates. No barrier of a metal precursor, or on a nitride, was checked. As a rough test of energies, one molecule's ligand exchanges in r²SCAN+rVV10 released this share of a whole cycle's measured heat, which includes the film's condensation: 72% for Al₂O₃. These checks, and any counts of repeated searches, are from calculations in our DFT code, another code. On our DFT code's structures for 81 cases, VASP's barriers and energies differed from that code's by a mean 0.016 eV in r²SCAN+rVV10 (1.4% of their mean size), by 0.009 eV or less in HSE06-D3(BJ) and RPBE (under 1%), and by 0.031 eV in rev-vdW-DF2 (3%). In the 38 quickest of 64 cases that were repeated whole, r²SCAN+rVV10's values differed by a median 0.013 eV (1%). But three of those searches ended with another path or site, and had values up to fourfold, or 1.5 eV, apart. RPBE has no dispersion term, so can put a state that dispersion binds, as it does a large adsorbed molecule, far too high. The methods' agreement is therefore also counted without it."}], "members": [{"member": "SiH(NMe₂)₃", "note": "Its own record lists a doubt. Its path starts with one bond already parted, for which no saddle was located. Its path starts with a bond already parted, so its barrier may be only a later part's. Its barrier is out of a deeper well, in which a bond has already changed. It counts from a metastable hydroxide, unlike some other steps on grafted hydroxides, so a difference from those can be that of their forms.", "r²SCAN+rVV10": -1.56, "HSE06-D3(BJ)": -1.47, "rev-vdW-DF2": -1.39, "RPBE": -0.08, "ωB97M-V on a cluster": -1.58}, {"member": "SiMe₃(NMe₂)", "note": "Its own record lists a doubt. Its path starts with one bond already parted, for which no saddle was located. It counts from a metastable hydroxide, unlike some other steps on grafted hydroxides, so a difference from those can be that of their forms. In such a lowest product the bridging O usually keeps an H, and the graft can gain a further bond to the surface, which the value includes.", "r²SCAN+rVV10": -1.42, "HSE06-D3(BJ)": -1.36, "rev-vdW-DF2": -1.28, "RPBE": -0.24}], "agreement": {"margin": 0.03, "all methods but RPBE and ωB97M-V on a cluster": {"on_each_member's_sign": {"agree": 2, "disagree": 0}, "on_each_pair's_order": {"agree": 1, "disagree": 0}}, "all methods": {"on_each_member's_sign": {"agree": 2, "disagree": 0}, "on_each_pair's_order": {"agree": 0, "disagree": 1}}, "HSE06-D3(BJ) against r²SCAN+rVV10": {"on_each_member's_sign": {"agree": 2, "disagree": 0}, "on_each_pair's_order": {"agree": 1, "disagree": 0}, "mean_difference": 0.075, "mean_absolute_difference_as_percent_of_the_mean_size": 5.0, "mean_absolute_difference_in_changes_between_members_as_percent_of_their_mean_size": 21.4}, "rev-vdW-DF2 against r²SCAN+rVV10": {"on_each_member's_sign": {"agree": 2, "disagree": 0}, "on_each_pair's_order": {"agree": 1, "disagree": 0}, "mean_difference": 0.155, "mean_absolute_difference_as_percent_of_the_mean_size": 10.4, "mean_absolute_difference_in_changes_between_members_as_percent_of_their_mean_size": 21.4}, "RPBE against r²SCAN+rVV10": {"on_each_member's_sign": {"agree": 2, "disagree": 0}, "on_each_pair's_order": {"agree": 0, "disagree": 1}, "mean_difference": 1.33, "mean_absolute_difference_as_percent_of_the_mean_size": 89.3, "mean_absolute_difference_in_changes_between_members_as_percent_of_their_mean_size": 214.3}}}, {"quantity": "the reaction energy, in eV", "methods_and_checks": [{"for": ["SiH(NMe₂)₃"], "about": "Plane-wave PAW DFT on slabs in VASP 6.6.1, with no zero-point terms. A learned potential proposed the structures, r²SCAN+rVV10 converged them, and any other method is a single point on those. This sort of step missed our check against measurements. Against 4 measured apparent activation energies, of silanes with silica's OH and of water with Al–CH₃, with zero-point terms added, r²SCAN+rVV10 was off by 0.27 eV on average (31% of their mean size), and too low in 2. On the same structures the error was 0.26 eV (30%) in HSE06-D3(BJ), 0.28 eV (33%) in rev-vdW-DF2, 0.48 eV (56%) in RPBE. Of 5 differences over 0.3 eV between those cases, r²SCAN+rVV10 had the right sign in 3, and was off by 0.45 eV (55%) on average. One reference was measured in supercritical CO₂, and one is our slope through two measured rates. No barrier of a metal precursor, or on a nitride, was checked. As a rough test of energies, one molecule's ligand exchanges in r²SCAN+rVV10 released this share of a whole cycle's measured heat, which includes the film's condensation: 72% for Al₂O₃. These checks, and any counts of repeated searches, are from calculations in our DFT code, another code. On our DFT code's structures for 81 cases, VASP's barriers and energies differed from that code's by a mean 0.016 eV in r²SCAN+rVV10 (1.4% of their mean size), by 0.009 eV or less in HSE06-D3(BJ) and RPBE (under 1%), and by 0.031 eV in rev-vdW-DF2 (3%). In the 38 quickest of 64 cases that were repeated whole, r²SCAN+rVV10's values differed by a median 0.013 eV (1%). But three of those searches ended with another path or site, and had values up to fourfold, or 1.5 eV, apart. RPBE has no dispersion term, so can put a state that dispersion binds, as it does a large adsorbed molecule, far too high. The methods' agreement is therefore also counted without it. A value “on a cluster” is a hybrid's on the slab, corrected to the named method on a cluster that is cut from it, and so isn't independent of that hybrid's."}, {"for": ["SiMe₃(NMe₂)"], "about": "Plane-wave PAW DFT on slabs in VASP 6.6.1, with no zero-point terms. A learned potential proposed the structures, r²SCAN+rVV10 converged them, and any other method is a single point on those. This sort of step missed our check against measurements. Against 4 measured apparent activation energies, of silanes with silica's OH and of water with Al–CH₃, with zero-point terms added, r²SCAN+rVV10 was off by 0.27 eV on average (31% of their mean size), and too low in 2. On the same structures the error was 0.26 eV (30%) in HSE06-D3(BJ), 0.28 eV (33%) in rev-vdW-DF2, 0.48 eV (56%) in RPBE. Of 5 differences over 0.3 eV between those cases, r²SCAN+rVV10 had the right sign in 3, and was off by 0.45 eV (55%) on average. One reference was measured in supercritical CO₂, and one is our slope through two measured rates. No barrier of a metal precursor, or on a nitride, was checked. As a rough test of energies, one molecule's ligand exchanges in r²SCAN+rVV10 released this share of a whole cycle's measured heat, which includes the film's condensation: 72% for Al₂O₃. These checks, and any counts of repeated searches, are from calculations in our DFT code, another code. On our DFT code's structures for 81 cases, VASP's barriers and energies differed from that code's by a mean 0.016 eV in r²SCAN+rVV10 (1.4% of their mean size), by 0.009 eV or less in HSE06-D3(BJ) and RPBE (under 1%), and by 0.031 eV in rev-vdW-DF2 (3%). In the 38 quickest of 64 cases that were repeated whole, r²SCAN+rVV10's values differed by a median 0.013 eV (1%). But three of those searches ended with another path or site, and had values up to fourfold, or 1.5 eV, apart. RPBE has no dispersion term, so can put a state that dispersion binds, as it does a large adsorbed molecule, far too high. The methods' agreement is therefore also counted without it."}], "members": [{"member": "SiH(NMe₂)₃", "note": "Its own record lists a doubt. Its path starts with a bond already parted, so its barrier may be only a later part's. Its barrier is out of a deeper well, in which a bond has already changed. It counts from a metastable hydroxide, unlike some other steps on grafted hydroxides, so a difference from those can be that of their forms.", "r²SCAN+rVV10": -1.52, "HSE06-D3(BJ)": -1.5, "rev-vdW-DF2": -1.38, "RPBE": -0.95}, {"member": "SiMe₃(NMe₂)", "note": "Its own record lists a doubt. It counts from a metastable hydroxide, unlike some other steps on grafted hydroxides, so a difference from those can be that of their forms. In such a lowest product the bridging O usually keeps an H, and the graft can gain a further bond to the surface, which the value includes.", "r²SCAN+rVV10": -1.22, "HSE06-D3(BJ)": -1.26, "rev-vdW-DF2": -1.15, "RPBE": -0.78}], "agreement": {"margin": 0.03, "all methods but RPBE": {"on_each_member's_sign": {"agree": 2, "disagree": 0}, "on_each_pair's_order": {"agree": 1, "disagree": 0}}, "all methods": {"on_each_member's_sign": {"agree": 2, "disagree": 0}, "on_each_pair's_order": {"agree": 1, "disagree": 0}}, "HSE06-D3(BJ) against r²SCAN+rVV10": {"on_each_member's_sign": {"agree": 2, "disagree": 0}, "on_each_pair's_order": {"agree": 1, "disagree": 0}, "mean_difference": -0.01, "mean_absolute_difference_as_percent_of_the_mean_size": 2.2, "mean_absolute_difference_in_changes_between_members_as_percent_of_their_mean_size": 20.0}, "rev-vdW-DF2 against r²SCAN+rVV10": {"on_each_member's_sign": {"agree": 2, "disagree": 0}, "on_each_pair's_order": {"agree": 1, "disagree": 0}, "mean_difference": 0.105, "mean_absolute_difference_as_percent_of_the_mean_size": 7.7, "mean_absolute_difference_in_changes_between_members_as_percent_of_their_mean_size": 23.3}, "RPBE against r²SCAN+rVV10": {"on_each_member's_sign": {"agree": 2, "disagree": 0}, "on_each_pair's_order": {"agree": 1, "disagree": 0}, "mean_difference": 0.505, "mean_absolute_difference_as_percent_of_the_mean_size": 36.9, "mean_absolute_difference_in_changes_between_members_as_percent_of_their_mean_size": 43.3}}}]}